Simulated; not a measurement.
{"subject": "Diffusion of one Sn adatom on monolayer 1T-PtS₂", "series": ["Adatoms on monolayer 1T-PtS₂, in which the adatom changes", "Sn adatoms on free-standing monolayers, in which the monolayer changes"], "substrate": "The cell has Pt₁₆S₃₂ and one adatom, in 14.09 × 14.09 Å at 60°, and is 18.0 Å high. The sheet is free-standing, with no atom held, and its unstrained r²SCAN+rVV10 lattice constant is 3.523 Å. The clean slab was relaxed in each semilocal method, also from one random shake, which found nothing lower by over 0.02 eV.", "method": {"r²SCAN+rVV10": "Plane-wave PAW in the DFT code, with a cutoff of 570 eV (the middle of a smooth one), 2 × 2 k-points centred on Γ, Gaussian smearing of 0.01 eV extrapolated to zero, and a dipole correction. Spin is collinear, with a free moment. Each site and saddle is converged to 0.03 eV/Å on DFT's own forces, and each saddle's DFT curvature along its path is negative or nearly zero, unless a doubt says otherwise. Forces had an SCF tolerance of 1e-6 eV an atom, which is looser than the default. Each energy had the default, and the program's search for lower electronic states.", "rev-vdW-DF2": "Converged in the same way at its own lattice constant (+0.8%), with a cutoff of 420 eV. Its points began at r²SCAN+rVV10's, and it had no search of its own for other sites or paths.", "PBEsol": "Converged in the same way at its own lattice constant (+0.3%), with a cutoff of 420 eV. Its points began at r²SCAN+rVV10's, and it had no search of its own for other sites or paths.", "HSE06+D3(BJ)": "Single points on r²SCAN+rVV10's structures, at 420 eV, with the search for lower electronic states. D3 has its published weights, under which its coefficients can jump along a path, so the barriers are HSE06's without it. Only each route's highest saddle was repeated.", "search": "The learned potential PET-MAD-S v1.6.0 and then PET-OMat-S v1.0.0, corrected to this case's 37 r²SCAN+rVV10 points, proposed the structures. From 8 unlike places it found 5 sites and traced 6 paths between sites. Exchange with the surface's atoms isn't covered. Every energy here is DFT's, but which sites a saddle joins, and the stability of each point in other directions, rest on that corrected potential.", "left_out": "The energies have no zero-point or thermal part, and no spin–orbit coupling. The cell is neutral, and the surface has no defects but those named."}, "known_errors": ["Against 87 measured barriers on flat faces, mostly of metals, r²SCAN+rVV10's median error is 26% (0.08 eV), more often too high than too low, which misses our mark of 20%. Between cases that share an adatom or a substrate and differ by over 0.1 eV, it has the right order in 169 of 186 pairs, with a mean error of 47% of the mean difference. The measurements have errors too, and those of different laboratories sometimes differ severalfold. Only 9 of them aren't on metals (Ge(001), Si(001), TiO2(110), graphene), and there the median error is 31% (0.09 eV), or 26% in PBEsol.", "Against 26 measured adsorption energies of metal atoms, nearly all on metals, r²SCAN+rVV10's median error is 26% (0.53 eV; always guessing the measured median gives 15%), and it binds too strongly in 21. That misses our mark of 10%.", "A harder search from other starts, begun on another potential, was made for 10 random cases of this sort. It changed 1 of 8 barriers by over 0.03 eV (+0.03 eV), and 1 more had a value in only one of the searches. Rearranged structures are only met by chance, and it met one over 0.1 eV below the usual search's lowest in none of those cases. In one its lowest site was 0.4 eV (15%) higher.", "In 5 random cases on sheets, a wider cell changed barriers by a mean of 0.01 eV (2% of their mean size) and at most 0.02 eV, and adsorption energies by a mean of 0.03 eV (1% of their mean size) and at most 0.08 eV. In 1 case the larger cell gave no barrier."], "meanings": "An adsorption energy is from the clean slab and the free atom, and is negative where the atom binds. A barrier for hopping is the highest saddle on the lowest route that was found from the adatom's lowest site to a copy of it, less that site's energy. A structure counts as rearranged, and not as a site, if an atom of the slab has left its place, or if the adatom lies over 2 Å below where it would touch the slab from above (by covalent radii).", "doubts": ["Some of these results are doubtful; see the notes after them."], "energies_eV": {"barrier for hopping, in the easiest direction": {"r²SCAN+rVV10": 0.108, "rev-vdW-DF2": 0.084, "PBEsol": 0.066, "HSE06": 0.214}, "adsorption energy": {"r²SCAN+rVV10": -1.72, "rev-vdW-DF2": -1.869, "PBEsol": -1.95, "HSE06+D3(BJ)": -1.738}}, "agreement_between_methods": ["The barrier for hopping spans 0.148 eV among these 4 methods, or 125% of their mean size.", "The adsorption energy spans 0.230 eV among these 4 methods, or 13% of their mean size.", "They agree on the sign of each energy that more than one of them gives."], "rates_per_second": {"about": "At 25, 100, 250 and 400 °C, for crossing one copy of that saddle from the site that its barrier counts from, by transition-state theory with no tunnelling or recrossing. Every method takes r²SCAN+rVV10's prefactors, which treat the adatom alone, on a held slab, as a quantum harmonic oscillator. The prefactors haven't been checked against measurements, and an error of 0.1 eV in a barrier changes a rate 49-fold at 25 °C and 5.6-fold at 400 °C.", "hopping, in the easiest direction": {"prefactor": "3.1e12, 3.1e12, 3.1e12, 3.1e12 (from vibrations of 2.0, 2.0 and 4.0 THz at the site, and 1.9 and 2.9 THz across the saddle)", "note": "The barrier is under 3 kT from 25 °C in PBEsol, and from 100 °C in rev-vdW-DF2, and from 250 °C in r²SCAN+rVV10. The motion is then no longer by separate hops, and the rate is only a scale.", "r²SCAN+rVV10": "4.6e10, 1.1e11, 2.8e11, 4.8e11", "rev-vdW-DF2": "1.2e11, 2.3e11, 4.8e11, 7.2e11", "PBEsol": "2.4e11, 4.0e11, 7.1e11, 9.9e11", "HSE06": "7.5e8, 4.0e9, 2.7e10, 7.7e10", "fastest_over_slowest": "3.2e2, 1.0e2, 27, 13"}}, "routes_in_r²SCAN+rVV10": {"barrier for hopping, in the easiest direction": "Routes of this height span the whole plane. On the corrected potential one of them has 3 moves, of 1.1, 1.7 and 1.1 Å, and advances by (-3.5, 0.0) Å."}, "sites_and_saddles_in_r²SCAN+rVV10": {"lowest site": {"place": "the site above a chalcogen of the lower plane", "nearest_neighbours_A": "3 S at 2.67", "height_over_the_clean_slab's_outermost_atom_A": 1.89, "most_displaced_atom_of_the_slab": "S, by 0.12 Å", "adatom's_Bader_charge_e": 0.92, "adatom's_Hirshfeld_moment_muB": 0.0, "highest_filled_and_lowest_empty_level_at_the_sampled_k_points_from_the_vacuum_eV": {"r²SCAN+rVV10": [-4.69, -4.44], "HSE06+D3(BJ)": [-4.74, -4.47]}, "atoms_around_the_adatom_A": "Sn 0.00 0.00 0.00; S 1.70 -0.98 -1.80; S 0.00 1.97 -1.80; S -1.71 -0.98 -1.80; Pt 0.00 -2.04 -3.10; Pt -1.77 1.02 -3.10; Pt 1.77 1.02 -3.10"}, "saddle of the hop": {"energy_over_the_lowest_site_eV": 0.108, "place": "0.2 Å from the site above Pt", "nearest_neighbours_A": "2 S at 2.63, 1 S at 2.84, 1 Pt at 3.11", "height_over_the_clean_slab's_outermost_atom_A": 1.84, "most_displaced_atom_of_the_slab": "S, by 0.07 Å", "adatom's_Bader_charge_e": 0.9, "adatom's_Hirshfeld_moment_muB": 0.25, "cell's_moment_muB": 1.0, "adatom's_rough_share_of_the_motion_along_the_path": 0.92, "atoms_around_the_adatom_A": "Sn 0.00 0.00 0.00; S 1.58 1.11 -1.79; S -0.18 -1.92 -1.79; S -1.92 1.11 -1.77; Pt -0.19 0.11 -3.10; S 3.36 -1.94 -1.83"}, "other site 1": {"energy_over_the_lowest_site_eV": 0.045, "place": "1.0 Å from the site above a chalcogen of the lower plane", "nearest_neighbours_A": "2 S at 2.58, 1 Pt at 3.38", "height_over_the_clean_slab's_outermost_atom_A": 1.99, "most_displaced_atom_of_the_slab": "S, by 0.08 Å", "adatom's_Bader_charge_e": 0.75, "adatom's_Hirshfeld_moment_muB": 0.25, "highest_filled_and_lowest_empty_level_at_the_sampled_k_points_from_the_vacuum_eV": {"r²SCAN+rVV10": [-4.6, -4.49]}, "atoms_around_the_adatom_A": "Sn 0.00 0.00 0.00; S 1.72 0.02 -1.92; S -1.72 0.02 -1.92; Pt 0.00 -1.05 -3.21; S 0.00 3.04 -1.95; S 0.00 -3.09 -1.96; Pt 1.76 2.03 -3.21; Pt -1.76 2.03 -3.21"}}, "clean_surface": {"band_edges_on_a_Γ_centred_3x3_mesh_from_the_vacuum_eV": {"r²SCAN+rVV10": [-6.68, -4.6], "HSE06+D3(BJ)": [-7.04, -4.33]}, "the_same_at_the_k_points_of_the_adatom's_runs,_which_can_miss_the_edges": {"r²SCAN+rVV10": [-6.68, -4.6], "HSE06+D3(BJ)": [-7.08, -4.33]}}, "free_atom": {"moment_muB": {"r²SCAN+rVV10": 2.0, "rev-vdW-DF2": 2.0, "PBEsol": 2.0, "HSE06+D3(BJ)": 2.0}, "has_fractional_occupations_in": ["rev-vdW-DF2", "PBEsol"]}, "notes_on_the_results": {"doubts": ["In r²SCAN+rVV10 the saddle of the hop has partly filled or nearly touching levels, so the energy and moment there may depend on the cell and the k-mesh, and no polaron was sought.", "For the saddle of the hop, the program warned in HSE06+D3(BJ) of excitonic instability.", "For the lowest site, the program warned in HSE06+D3(BJ) that it couldn't confirm the electronic state as the lowest.", "In HSE06+D3(BJ) the saddle of the hop has partly filled or nearly touching levels, so the energy and moment there may depend on the cell and the k-mesh, and no polaron was sought.", "In HSE06+D3(BJ) the spin differs between a site and its saddle. The barrier assumes that it changes freely, and a crossing of the two states elsewhere on the path could lie higher."]}, "run_times": ["r²SCAN+rVV10 scan of a sheet's lattice constant in the DFT code (3 atoms): 19 s on 8 vCPUs (AMD EPYC).", "r²SCAN+rVV10 relaxation of a clean slab (48 atoms): 124 s on 16 vCPUs (AMD EPYC).", "search for sites and paths on the learned potential PET-MAD-S v1.6.0 (49 atoms): 50 s on 8 vCPUs (AMD EPYC).", "r²SCAN+rVV10 single points that steer the search in the DFT code, 5 runs (49 atoms): 17 to 22 s each on one H100.", "search for sites and paths on the learned potential PET-OMat-S v1.0.0, corrected to the DFT points so far, 4 runs (49 atoms): 91 to 185 s each on 8 vCPUs (AMD EPYC, Intel Xeon).", "r²SCAN+rVV10 points that settle a minimum, and its search for lower states, in the DFT code, 2 runs (49 atoms): 75 s each on one H100.", "r²SCAN+rVV10 points that settle a saddle, and its search for lower states, in the DFT code, 3 runs (49 atoms): 40 to 95 s each on one H100.", "r²SCAN+rVV10 single point of a clean slab, with the search for lower states, in the DFT code (48 atoms): 245 s on 16 vCPUs (AMD EPYC 9755).", "r²SCAN+rVV10 states of a free atom in the DFT code (1 atoms): 113 s on 8 vCPUs (AMD EPYC).", "r²SCAN+rVV10 single point of a clean slab, for its band edges, in the DFT code (48 atoms): 8 s on one H100.", "r²SCAN+rVV10 single points for the adatom's vibrations in the DFT code, 2 runs (49 atoms): 20 to 30 s each on one H100.", "rev-vdW-DF2 scan of a sheet's lattice constant in the DFT code (3 atoms): 51 s on 8 vCPUs (Intel Xeon).", "rev-vdW-DF2 relaxation of a clean slab, 2 runs (48 atoms): 15 to 245 s each on 16 vCPUs (Intel Xeon).", "rev-vdW-DF2 single point of a clean slab, with the search for lower states, in the DFT code (48 atoms): 75 s on 16 vCPUs (AMD EPYC 9755).", "rev-vdW-DF2 states of a free atom in the DFT code (1 atoms): 54 s on 8 vCPUs (AMD EPYC).", "rev-vdW-DF2 points that settle a minimum, and its search for lower states, in the DFT code, 2 runs (49 atoms): 30 to 39 s each on one H100.", "rev-vdW-DF2 points that settle a saddle, and its search for lower states, in the DFT code, 2 runs (49 atoms): 35 to 66 s each on one H100.", "PBEsol scan of a sheet's lattice constant in the DFT code (3 atoms): 34 s on 8 vCPUs (Intel Xeon).", "PBEsol relaxation of a clean slab, 2 runs (48 atoms): 13 to 53 s each on 16 vCPUs (AMD EPYC, Intel Xeon).", "PBEsol single point of a clean slab, with the search for lower states, in the DFT code (48 atoms): 61 s on 16 vCPUs (AMD EPYC 9755).", "PBEsol states of a free atom in the DFT code (1 atoms): 70 s on 8 vCPUs (AMD EPYC).", "PBEsol points that settle a minimum, and its search for lower states, in the DFT code, 2 runs (49 atoms): 42 to 50 s each on one H100.", "PBEsol points that settle a saddle, and its search for lower states, in the DFT code, 2 runs (49 atoms): 29 to 52 s each on one H100.", "HSE06+D3(BJ) single point of a clean slab, with the search for lower states, in the DFT code (48 atoms): 33 s on one H100.", "HSE06+D3(BJ) states of a free atom in the DFT code (1 atoms): 107 s on 8 vCPUs (AMD EPYC).", "HSE06+D3(BJ) single point of a clean slab, for its band edges, in the DFT code (48 atoms): 9 s on one H100.", "HSE06+D3(BJ) single points, with the search for lower states, in the DFT code (49 atoms): 167 s on one H100."]}